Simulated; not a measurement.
{"formula": "RaLa2H8", "space_group": "Immm", "property": "spin–orbit splittings at the band edges", "method": {"name": "r²SCAN with spin–orbit coupling", "program": "dft", "known_error": "In our tests on 11 semiconductors with no atom heavier than tellurium, r²SCAN's split-off energies were typically 5% under the measured ones (in Carrier and Wei, arXiv:cond-mat/0403409), while its gaps are usually too narrow, and its spin splittings have had only one test against measurement (Sakano et al., arXiv:1205.3005)."}, "notes": ["The bands, and so the gap, were made self-consistent with spin–orbit coupling, with no atom moved.", "The crystal has an inversion, which with time reversal keeps every level twofold, so no band's spins are split.", "Coordinates of k are in the reciprocal axes of the conventional cell.", "The remaining notes are on the crystal's structure and ground state.", "Nearly all the compounds of Ra from which the hull is built are copies of like elements' compounds, so a missing competing phase is likelier than usual.", "The gap in r²SCAN is typically 20 to 30% too narrow, by our tests."], "values": {"r²SCAN_gap_without_the_coupling_eV": 2.01, "r²SCAN_gap_with_the_coupling_eV": 2.01, "valence_top_at": "near k = (0, 0.12, 1)", "conduction_bottom_at": "zone-boundary point k = (0.5, 0, 0.5)", "valence_spin_splitting_meV": 0, "valence_spin_splitting_coefficient_α_eV_Å": 0, "conduction_spin_splitting_meV": 0, "conduction_spin_splitting_coefficient_α_eV_Å": 0}, "structure": {"cell": {"a": 4.015, "b": 6.062, "c": 12.223}, "sites": [["Ra", "2a", 0, 0, 0], ["La", "4i", 0, 0, 0.3177], ["H", "4h", 0, 0.1879, 0.5], ["H", "4j", 0.5, 0, 0.1779], ["H", "8l", 0, 0.2831, 0.1682]], "relaxed_in": "r²SCAN", "starting_structure": "a guess, made by putting other elements into another crystal's structure, with its cell estimated from like compounds, by learned potentials and a fit to DFT's volumes"}, "ground_state": {"method": "r²SCAN", "program": "dft", "energy_above_hull_meV_per_atom": 24, "magnetic_order": "none"}, "notes_on_the_results": {"notes": ["Without the coupling, neither edge is a threefold level that lies clear of the other bands, so no split-off energy is given."]}, "run_times": {"this_property": ["r²SCAN+SOC single point with band energies (11 atoms, 64 k-points, with a search for the band edges over many further k-points): 39 s on 16 vCPUs (Intel Xeon)."]}}